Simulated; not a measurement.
{"formula": "MgCr2S4", "space_group": "Fd-3m", "property": "surface energy and band edges", "of": {"face": "(1 1 1)", "termination": "half a plane of Cr, with Mg at 0.73 Å beneath it as cut"}, "method": {"name": "r²SCAN on a slab, with HSE06 for the band edges that are marked so", "program": "dft"}, "notes": ["The cut leaves half of one plane on each side, and a face that ends in a whole plane can have very different values.", "The cut breaks 6.7 Cr–S (2.42 Å) and 4.5 Mg–S (2.43 Å) bonds per nm², for the two new faces together.", "The slab is bare and stoichiometric. A learned potential (PET-OMat) chose its cut and starting positions, from which r²SCAN relaxed it, with its middle held.", "The remaining notes are on the crystal's structure and ground state.", "r²SCAN can choose the wrong magnetic order, or give one to a crystal that really has none."], "caution": "Some of these results are doubtful; see the notes after them.", "values": {"surface_energy_J_per_m2": null, "ionisation_energy_eV": null, "electron_affinity_eV": null}, "structure": {"origin_choice": 2, "cell": {"a": 10.179}, "sites": [["Mg", "8a", 0.125, 0.125, 0.125], ["Cr", "16d", 0.5, 0.5, 0.5], ["S", "32e", 0.2626, 0.2626, 0.2626]], "relaxed_in": "r²SCAN", "starting_structure": "a calculated one from the Materials Project", "slab": {"atoms": 84, "thickness_A": 17.6, "surface_cell": {"a": 7.2, "b": 12.47, "gamma": 90.0}}}, "ground_state": {"method": "r²SCAN", "program": "dft", "energy_above_hull_meV_per_atom": 0, "magnetic_order": "ferromagnetic"}, "notes_on_the_results": {"notes": ["The slab, or the cell that it's set against, may not have kept the crystal's state of spins and orbitals, since the slab has under a quarter of that cell's gap. So its figures are unreliable, and none is given as a value.", "The remaining notes are on the crystal's structure and ground state.", "Without a U, the gap in r²SCAN of a compound with moments on an open d shell can be several times too narrow."], "on_the_method": {"known_error": "None applies, since it gives no value."}}, "run_times": {"this_property": ["The learned potential PET-OMat, first guess at the structure, which DFT may not use (14 atoms): 11 s on 4 vCPUs (AMD EPYC).", "The learned potential PET-OMat, screening and relaxations of candidate slabs, 4 runs: from 2.0 min (at most 96 atoms, 1 face) to 6.3 min (at most 96 atoms, 7 faces) on 16 vCPUs (AMD EPYC), summing to 16 min.", "r²SCAN single point, 21 runs (spin-polarised): from 16 s (28 atoms, 56 k-points) to 14 min (84 atoms, 32 k-points, cell with vacuum) on 16 vCPUs, summing to 67 min.", "r²SCAN single point, 7 runs (spin-polarised): from 7 s (14 atoms, 45 k-points) to 4.1 min (14 atoms, 832 k-points) on 4 vCPUs, summing to 9.0 min.", "r²SCAN single point (56 atoms, 40 k-points, spin-polarised, cell with vacuum): 7 s on one H100 GPU.", "r²SCAN single point (140 atoms, 24 k-points, spin-polarised, cell with vacuum): 17 min on 32 vCPUs (Intel Xeon).", "r²SCAN relaxation in a fixed cell, 7 runs (spin-polarised, cell with vacuum): from 61 s (42 atoms, 6 k-points, 6 steps) to 6.5 min (84 atoms, 18 k-points, 8 steps) on 16 vCPUs (Intel Xeon), summing to 23 min.", "r²SCAN relaxation in a fixed cell (56 atoms, 6 k-points, spin-polarised, cell with vacuum, 6 steps): 6 s on one H100 GPU.", "r²SCAN single point with band energies (84 atoms, 8 k-points, bands at 17 k-points, spin-polarised, cell with vacuum): 9.3 min on 16 vCPUs (Intel Xeon).", "r²SCAN single point with band energies (14 atoms, 3×3×3 k-mesh, bands at 1 k-point, spin-polarised): 4 s on 4 vCPUs (AMD EPYC).", "HSE06 single point with band energies (14 atoms, 3×3×3 k-mesh, bands at 2 k-points, spin-polarised): 29 s on 16 vCPUs (Intel Xeon).", "HSE06 single point, 3 runs (6 k-points, spin-polarised, cell with vacuum): from 8.5 min (42 atoms) to 15 min (56 atoms) on 16 vCPUs (Intel Xeon), summing to 37 min.", "Together these used 51 vCPU-hours and 13 s of an H100.", "These runs were for 6 cuts of its faces together."]}}